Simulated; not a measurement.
{"formula": "K2SO4", "space_group": "Pnma", "property": "relaxed structure and ground state", "method": {"name": "PBE", "program": "dft", "in_general": "The crystal is relaxed with density functional theory in a plane-wave PAW code, using PBE, a GGA functional, with spin. DFT starts from a learned potential's guess (PET-MAD or PET-OMat) where that lies near the starting structure, and from the starting structure too where the guess goes far. A few collinear magnetic orders are tried wherever a moment survives, and the relaxation keeps the starting symmetry unless such an order lowers it. All this is at 0 K, for perfectly ordered crystals, without zero-point energy, spin–orbit coupling, a Hubbard U or long-range dispersion forces."}, "structure": {"cell": {"a": 7.606, "b": 5.882, "c": 10.274}, "sites": [["K", "4c", 0.0047, 0.25, 0.202], ["K", "4c", 0.3265, 0.25, 0.9155], ["S", "4c", 0.27, 0.25, 0.5818], ["O", "4c", 0.1965, 0.25, 0.4456], ["O", "4c", 0.4659, 0.25, 0.5783], ["O", "8d", 0.2053, 0.0415, 0.6514]], "relaxed_in": "PBE", "starting_structure": "a measured one from the Crystallography Open Database", "before_relaxation": {"space_group": "Pnma", "cell": {"a": 7.478, "b": 5.77, "c": 10.071}, "sites": [["K", "4c", 0.0109, 0.25, 0.2045], ["K", "4c", 0.326, 0.25, 0.9106], ["S", "4c", 0.267, 0.25, 0.5801], ["O", "4c", 0.2024, 0.25, 0.4415], ["O", "4c", 0.4632, 0.25, 0.5838], ["O", "8d", 0.1983, 0.0412, 0.6478]]}}, "values": {"volume_Å3_per_atom": 16.41, "density_g_per_cm3": 2.52, "formation_energy_eV_per_atom": -1.866, "band_gap_eV": 5.18, "least_direct_gap_eV": 5.18, "magnetic_order": "none"}, "measured": ["Measured at 296 K: a = 7.478 Å, b = 5.770 Å and c = 10.071 Å (Ojima et al., Acta Crystallographica B, 1995; COD 2101318). The relaxed volume is 5.8% larger. In the measured cell, the relaxed fractional coordinates put every atom within 0.07 Å of its measured place."], "notes_on_the_results": {"notes": ["Relaxed K₂SO₄: space group Pnma, 28 atoms in the primitive cell, 16.41 Å³ per atom, 2.52 g/cm³", "Neighbours: K1 has 9 O at 2.79 to 3.21 Å. K2 has 10 O at 2.74 to 3.21 Å [1 more O at 3.62 Å]. S has 4 O (1 at 1.49, 2 at 1.50 and 1 at 1.51 Å). O1 has 1 S at 1.51 Å and 5 K at 2.79 to 3.16 Å. O2 has 1 S at 1.49 Å and 4 K (1 at 2.74, 1 at 2.89 and 2 at 3.21 Å). O3 has 1 S at 1.50 Å and 5 K at 2.79 to 3.21 Å. The shortest K–S distance is 3.37 Å and K–K 3.83 Å.", "Formation energy: −1.866 eV per atom, from bcc K (space group Im-3m), orthorhombic S₈ (space group Fddd) and O₂ molecules.", "Magnetism: no moments survive from a start with parallel spins.", "Band gap (PBE): 5.18 eV, direct, at Γ."]}, "run_times": {"this_calculation": ["PBE single point, 2 runs (28 atoms): 14 s (90 k-points) and 24 s (24 k-points, spin-polarised) on 4 vCPUs (AMD EPYC).", "PBE relaxation (28 atoms, 24 k-points, 10 steps): 73 s on 4 vCPUs (AMD EPYC).", "PBE single point with band energies (28 atoms, 24 k-points, bands at 57 k-points): 8 s on 16 vCPUs (AMD EPYC).", "PBE single point with band energies (28 atoms, 24 k-points, bands at 4 k-points): 15 s on 4 vCPUs (Intel Xeon).", "Together these used 11 vCPU-minutes."]}}